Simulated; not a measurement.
{"formula": "Ca3ScZr2As6", "space_group": "C2/m", "property": "electric field gradients and quadrupole couplings", "method": {"name": "r²SCAN", "program": "dft", "known_error": "In our tests on 74 crystals, 83 quadrupole couplings of various elements lay typically 10% from the measured ones, and within 25% four times in five, though small ones can be far off."}, "notes": ["The gradients are for atoms at rest. Vzz is the tensor's principal value of largest size. A coupling is the size of eQVzz/h, for the isotope's tabulated quadrupole moment Q (Stone, IAEA, INDC(NDS)-0833, 2021). A site's number counts its element's sites in the structure's order."], "caution": "Some of these results are doubtful; see the notes after them.", "structure": {"cell": {"a": 6.884, "b": 11.909, "c": 7.165, "beta": 108.65}, "sites": [["Ca", "2a", 0, 0, 0], ["Ca", "4g", 0, 0.3336, 0], ["Sc", "2d", 0, 0.5, 0.5], ["Zr", "4h", 0, 0.1669, 0.5], ["As", "4i", 0.24, 0, 0.7251], ["As", "8j", 0.2425, 0.3325, 0.7249]], "relaxed_in": "r²SCAN", "starting_structure": "a calculated one from the Alexandria database"}, "values": {"sites": {"Ca1": {"Vzz_1e21_V_per_m2": -0.32, "asymmetry": 0.8, "isotope": "43Ca", "quadrupole_coupling_size_MHz": 0.319, "highest_NQR_line_MHz": 0.064}, "Ca2": {"Vzz_1e21_V_per_m2": 0.2, "asymmetry": 0.57, "isotope": "43Ca", "quadrupole_coupling_size_MHz": 0.195, "highest_NQR_line_MHz": 0.04}, "Sc": {"Vzz_1e21_V_per_m2": -0.63, "asymmetry": 0.04, "isotope": "45Sc", "quadrupole_coupling_size_MHz": 3.37, "highest_NQR_line_MHz": 0.722}, "Zr": {"Vzz_1e21_V_per_m2": -1.33, "asymmetry": 0.01, "isotope": "91Zr", "quadrupole_coupling_size_MHz": 5.64, "highest_NQR_line_MHz": 1.69}, "As1": {"Vzz_1e21_V_per_m2": -1.47, "asymmetry": 0.11, "Vzz_axis": "at 60° to its shortest bond (to Zr)", "isotope": "75As", "quadrupole_coupling_size_MHz": 11.0, "highest_NQR_line_MHz": 5.52}, "As2": {"Vzz_1e21_V_per_m2": -1.6, "asymmetry": 0.16, "Vzz_axis": "at 59° to its shortest bond (to Zr)", "isotope": "75As", "quadrupole_coupling_size_MHz": 12.1, "highest_NQR_line_MHz": 6.06}}}, "ground_state": {"method": "r²SCAN", "program": "dft", "energy_above_hull_meV_per_atom": 21, "magnetic_order": "none"}, "notes_on_the_results": {"notes": ["At As1, a coarser mesh of k-points changes the gradient by 7%.", "At As2, a coarser mesh of k-points changes the gradient by 7%.", "By Löwdin's projections, As1's p orbital along the axis of Vzz holds 1.37 electrons, and the two across it 1.35 each on average; As2's p orbital along the axis of Vzz holds 1.37 electrons, and the two across it 1.35 each on average. These counts move charge from anions to cations, so they compare only between sites with like neighbours, and to about 0.03 electron. In our tests an imbalance of under 0.2 electron followed the gradient poorly.", "At Ca1, Ca2, Sc and Zr, a coarser mesh of k-points may change the gradient by up to a quarter, or by 0.04 × 10²¹ V/m² where it is small."]}, "run_times": {"this_property": ["r²SCAN single point with electric field gradients, 2 runs (12 atoms): 10 s (7×7×7 k-mesh) and 29 s (800 k-points) on 16 vCPUs (AMD EPYC).", "r²SCAN single point (12 atoms, 7×7×7 k-mesh): 22 s on 16 vCPUs (AMD EPYC).", "Together these used 16 vCPU-minutes."]}}